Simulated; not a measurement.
{"formula": "Cu2ZnGeSe4", "space_group": "I-4", "property": "relaxed structure and ground state", "method": {"name": "B3LYP", "program": "dft", "in_general": "The crystal is relaxed with density functional theory in a plane-wave PAW code, using B3LYP, a hybrid functional that was fitted to molecules, with a fifth of exact exchange, with spin. DFT starts from a learned potential's guess (PET-MAD or PET-OMat) where that lies near the starting structure, and from the starting structure too where the guess goes far. A few collinear magnetic orders are tried wherever a moment survives, and the relaxation keeps the starting symmetry unless such an order lowers it. All this is at 0 K, for perfectly ordered crystals, without zero-point energy, spin–orbit coupling, a Hubbard U or long-range dispersion forces. Here r²SCAN relaxes each crystal first and searches its magnetic orders. B3LYP then relaxes it again on a coarser k-mesh, and its energy is corrected to the usual mesh by the change that r²SCAN shows between the two. In HSE06, where we tested it, that leaves an error of about 2 meV per atom in an insulator, and up to 20 in a metal. Where both functionals give a crystal no moments and a gap of over 0.15 eV, and r²SCAN shows that the coarser mesh displaces its structure, that is corrected in the same way."}, "values": {"volume_Å3_per_atom": 23.33, "density_g_per_cm3": 5.17, "formation_energy_eV_per_atom": -0.511, "band_gap_eV": 1.17, "least_direct_gap_eV": 1.17, "magnetic_order": "none"}, "structure": {"cell": {"a": 5.743, "c": 11.316}, "sites": [["Cu", "2a", 0, 0, 0], ["Cu", "2c", 0, 0.5, 0.25], ["Zn", "2b", 0, 0, 0.5], ["Ge", "2d", 0, 0.5, 0.75], ["Se", "8g", 0.2533, 0.242, 0.1264]], "relaxed_in": "B3LYP", "starting_structure": "a calculated one from the Open Quantum Materials Database", "before_relaxation": {"space_group": "I-4", "cell": {"a": 5.679, "c": 11.235}, "sites": [["Cu", "2a", 0, 0, 0], ["Cu", "2c", 0, 0.5, 0.25], ["Zn", "2b", 0, 0, 0.5], ["Ge", "2d", 0, 0.5, 0.75], ["Se", "8g", 0.2434, 0.2463, 0.1252]]}}, "notes_on_the_results": {"notes": ["Relaxed Cu₂ZnGeSe₄: space group I-4, 8 atoms in the primitive cell, 23.33 Å³ per atom, 5.17 g/cm³", "Neighbours: Cu1 has 4 Se at 2.47 Å [CuSe₄ tetrahedron]. Cu2 has 4 Se at 2.50 Å [CuSe₄ tetrahedron]. Zn has 4 Se at 2.50 Å [ZnSe₄ tetrahedron]. Ge has 4 Se at 2.43 Å [GeSe₄ tetrahedron]. Se has 1 Ge at 2.43 Å, 2 Cu at 2.47 and 2.50 Å and 1 Zn at 2.50 Å.", "Formation energy: −0.511 eV per atom, from fcc Cu (space group Fm-3m), hcp Zn (space group P6_3/mmc), Ge (space group Fd-3m) and trigonal Se (space group P3_121).", "Magnetism: no moments. No lower state with moments came from a search in r²SCAN, or from a start with high spins in B3LYP.", "r²SCAN had relaxed the crystal to 21.77 Å³ per atom.", "Band gap (B3LYP): 1.17 eV, direct, at Γ. On this structure r²SCAN's gap is 0.19 eV, and direct."]}, "run_times": {"this_calculation": ["The learned potential PET-MAD, first guess at the structure, which DFT may not use (8 atoms): 13 s on 4 vCPUs (AMD EPYC).", "r²SCAN single point, 7 runs (8 atoms): from 7 s (75 k-points, light settings) to 19 s (256 k-points) on 4 vCPUs (AMD EPYC), summing to 90 s.", "r²SCAN relaxation (8 atoms, 5×5×5 k-mesh, 5 steps): 16 s on 4 vCPUs (AMD EPYC).", "B3LYP single point, 3 runs (8 atoms): from 14 s (75 k-points) to 43 s (4×4×4 k-mesh, spin-polarised) on 16 vCPUs (AMD EPYC), summing to 77 s.", "B3LYP single point, 2 runs (8 atoms, 4×4×4 k-mesh): 55 s and 62 s (spin-polarised) on 16 vCPUs (AMD EPYC).", "PBEsol+U single point (8 atoms, 16 k-points, spin-polarised): 6 s on 4 vCPUs (AMD EPYC).", "B3LYP relaxation (8 atoms, 4×4×4 k-mesh, 5 steps): 42 s on 16 vCPUs (AMD EPYC).", "r²SCAN single point with band energies, 3 runs (8 atoms, 128 k-points): from 7 s (bands at 3 k-points) to 19 s (bands at 97 k-points) on 4 vCPUs (AMD EPYC), summing to 33 s.", "B3LYP single point with band energies (8 atoms, 75 k-points, bands at 1 k-point): 27 s on 16 vCPUs (AMD EPYC).", "Together these used 81 vCPU-minutes."]}}